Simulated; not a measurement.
{"formula": "Rh4B3", "space_group": "R-3m", "property": "relaxed structure and formation energy", "method": {"name": "r²SCAN", "program": "dft", "known_error": "On alloys and other crystals with few anions or none in our tests, it missed measured formation enthalpies by 0.05 eV per atom and volumes by 1.5% on average. Its competing phases and elements may have used one too. Put on one zero, their energies agreed within 0.13 meV per atom in nine of ten, but about one magnetic run in fifty ended in another state."}, "notes": ["A learned potential took the relaxation's first steps, and DFT finished it. No distortion of lower symmetry was looked for, except any that an order of spins or orbitals brings, so the crystal may be unstable against one.", "The hull is built from a list of measured and predicted phases of these elements, in the same method. Most of those were relaxed by a learned potential and then loosely by DFT, which in a few left the potential's cell as it was.", "In our tests the cohesive energies of 22 transition metals missed by 0.4 eV per atom on average, and a compound carries its elements' errors in proportion.", "The states at the Fermi level are averaged over about 0.1 eV.", "A label such as Rh1 counts that element's sites, in the structure's order.", "The formation energy is relative to fcc Rh and α-rhombohedral B.", "Our list of phases has no other structure of this formula, so none was compared."], "structure": {"cell": {"a": 3.326, "c": 23.932}, "sites": [["Rh", "6c", 0, 0, 0.2063], ["Rh", "6c", 0, 0, 0.3762], ["B", "3a", 0, 0, 0], ["B", "6c", 0, 0, 0.094]], "relaxed_in": "r²SCAN", "before_relaxation": {"source": "a calculated one from the Open Quantum Materials Database", "space_group": "R-3m", "cell": {"a": 3.325, "c": 24.456}, "sites": [["Rh", "6c", 0, 0, 0.2065], ["Rh", "6c", 0, 0, 0.3761], ["B", "3a", 0, 0, 0], ["B", "6c", 0, 0, 0.0936]]}}, "values": {"formation_energy_eV_per_atom": -0.401, "energy_above_hull_meV_per_atom": 0, "cohesive_energy_eV_per_atom": 6.16, "band_gap_eV": 0.0, "states_at_fermi_level_per_eV_per_atom": 0.43, "unenhanced_sommerfeld_coefficient_mJ_per_K2_per_mol_of_atoms": 1.02, "density_g_per_cm3": 9.65, "volume_Å3_per_atom": 10.92, "magnetic_order": "none", "dimensions_of_bonding": 3, "is_polar": false, "nearest_neighbours_Å": {"Rh–B": 2.08}, "neighbours": {"Rh1": "4 B (3 at 2.08 and 1 at 2.69 Å) and 6 Rh (3 at 2.70 and 3 at 2.78 Å)", "Rh2": "6 B (3 at 2.18 and 3 at 2.28 Å) and 6 Rh (3 at 2.78 and 3 at 2.81 Å)", "B1": "6 Rh at 2.18 Å and 2 B at 2.25 Å", "B2": "7 Rh (3 at 2.08, 3 at 2.28 and 1 at 2.69 Å) and 1 B at 2.25 Å"}, "lowest_mixture_of_other_formulas": [{"formula": "Rh5B4", "space_group": "P6_3/mmc", "share_of_atoms": 0.643, "formation_energy_eV_per_atom": -0.413, "structure_is_from": "the Materials Project"}, {"formula": "Rh3B2", "space_group": "P6_3/mmc", "share_of_atoms": 0.357, "formation_energy_eV_per_atom": -0.376, "structure_is_from": "our own calculations"}], "energy_above_that_mixture_meV_per_atom": -1}, "notes_on_the_results": {"notes": ["The relaxed crystal is itself among the listed phases, one from OQMD.", "No lower state came from starting with parallel spins."]}, "run_times": {"relaxation_and_ground_state": ["The learned potential PET-MAD, first guess at the structure, which DFT may not use (7 atoms): 13 s on 4 vCPUs (AMD EPYC).", "r²SCAN single point, 5 runs (7 atoms): from 7 s (512 k-points, light settings) to 13 s (512 k-points, spin-polarised, light settings) on 4 vCPUs (AMD EPYC), summing to 52 s.", "r²SCAN relaxation (7 atoms, 578 k-points, 6 steps): 18 s on 4 vCPUs (AMD EPYC).", "r²SCAN relaxation (7 atoms, 1,350 k-points, 7 steps): 10 s on 16 vCPUs (AMD EPYC).", "r²SCAN single point with band energies (7 atoms, 722 k-points, bands at 319 k-points): 20 s on 4 vCPUs (AMD EPYC).", "Together these used 9.5 vCPU-minutes."]}}